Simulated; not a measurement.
{"formula": "ZrWMoO8", "space_group": "P3m1", "property": "infrared spectrum", "method": {"name": "r²SCAN+rVV10, from the harmonic vibrations at Γ and the Born charges, with the response to a field in r²SCAN", "program": "dft", "known_error": "In our tests of r²SCAN on 200 measured infrared and Raman lines of 41 crystals, half of the frequencies were within 1.6% and nine in ten within 7%, soft ones worst, but no intensity was compared with a measurement."}, "notes": ["By symmetry, the optical modes are 8A1 + 10E, seen in both Raman and infrared spectra; and 2A2, seen in neither.", "Only a few kinds of bond are examined in naming a mode's motion, so it may also stretch others.", "The lines are at their harmonic, transverse frequencies. Stability away from Γ wasn't calculated. Intensities are areas, averaged over directions and for a mole of the formula as it's written. A relative one has the largest as 100, and is null where symmetry forbids the line. Brackets give the direction of the field that is absorbed. Only the main shares of the kinetic energy are given.", "The values leave out spin–orbit coupling.", "The remaining notes are on the crystal's structure and ground state.", "In a wide-gap oxide of Ti, V, Nb, Ta, Mo or W, the gap in r²SCAN+rVV10 is typically 0 to 15% below the measured edge of absorption, by our tests."], "caution": "Some of these results are doubtful; see the notes after them.", "structure": {"cell": {"a": 5.938, "c": 5.476}, "sites": [["Zr", "1a", 0, 0, 0], ["W", "1b", "1/3", "2/3", 0.3131], ["Mo", "1c", "2/3", "1/3", 0.689], ["O", "1b", "1/3", "2/3", 0.6272], ["O", "1c", "2/3", "1/3", 0.3783], ["O", "3d", 0.1671, 0.8329, 0.2132], ["O", "3d", 0.832, 0.168, 0.7893]], "relaxed_in": "r²SCAN+rVV10", "starting_structure": "a calculated one from the Materials Project"}, "values": {"infrared_active_lines": 18, "strongest_line_cm-1": 756, "its_intensity_km_per_mol": 7702, "total_intensity_km_per_mol": 14471, "highest_polar_longitudinal_frequency_cm-1": 1039, "lines": [{"frequency_cm-1": 27, "symmetry": "E (⊥ c)", "relative_intensity": 0, "raman_active": true, "kinetic_energy": "O 84%"}, {"frequency_cm-1": 111, "symmetry": "A2", "relative_intensity": null, "raman_active": false, "kinetic_energy": "O 100%"}, {"frequency_cm-1": 140, "symmetry": "E (⊥ c)", "relative_intensity": 0, "raman_active": true, "kinetic_energy": "O 87%"}, {"frequency_cm-1": 151, "symmetry": "A1 (∥ c)", "relative_intensity": 0, "raman_active": true, "kinetic_energy": "W 44%, Mo 35%, O 19%"}, {"frequency_cm-1": 156, "symmetry": "E (⊥ c)", "relative_intensity": 0, "raman_active": true, "kinetic_energy": "O 54%, Mo 26%, W 19%"}, {"frequency_cm-1": 171, "symmetry": "A2", "relative_intensity": null, "raman_active": false, "kinetic_energy": "O 100%"}, {"frequency_cm-1": 220, "symmetry": "E (⊥ c)", "relative_intensity": 27, "raman_active": true, "kinetic_energy": "Zr 64%, O 35%"}, {"frequency_cm-1": 229, "symmetry": "A1 (∥ c)", "relative_intensity": 0, "raman_active": true, "kinetic_energy": "Zr 53%, Mo 23%, O 17%"}, {"frequency_cm-1": 288, "symmetry": "E (⊥ c)", "relative_intensity": 0, "raman_active": true, "kinetic_energy": "O 87%"}, {"frequency_cm-1": 311, "symmetry": "A1 (∥ c)", "relative_intensity": 7, "raman_active": true, "kinetic_energy": "O 72%, Zr 25%"}, {"frequency_cm-1": 328, "symmetry": "E (⊥ c)", "relative_intensity": 0, "raman_active": true, "kinetic_energy": "O 99%"}, {"frequency_cm-1": 344, "symmetry": "E (⊥ c)", "relative_intensity": 3, "raman_active": true, "kinetic_energy": "O 83%"}, {"frequency_cm-1": 345, "symmetry": "A1 (∥ c)", "relative_intensity": 0, "raman_active": true, "kinetic_energy": "O 95%"}, {"frequency_cm-1": 359, "symmetry": "E (⊥ c)", "relative_intensity": 2, "raman_active": true, "kinetic_energy": "O 75%, Mo 21%"}, {"frequency_cm-1": 756, "symmetry": "E (⊥ c)", "relative_intensity": 100, "raman_active": true, "kinetic_energy": "O 80%, Mo 18%", "motion": "stretches Mo–O"}, {"frequency_cm-1": 781, "symmetry": "E (⊥ c)", "relative_intensity": 19, "raman_active": true, "kinetic_energy": "O 89%", "motion": "stretches W–O"}, {"frequency_cm-1": 890, "symmetry": "A1 (∥ c)", "relative_intensity": 28, "raman_active": true, "kinetic_energy": "O 90%", "motion": "stretches Mo–O and W–O"}, {"frequency_cm-1": 952, "symmetry": "A1 (∥ c)", "relative_intensity": 0, "raman_active": true, "kinetic_energy": "O 86%", "motion": "stretches W–O and Mo–O"}, {"frequency_cm-1": 1003, "symmetry": "A1 (∥ c)", "relative_intensity": 0, "raman_active": true, "kinetic_energy": "O 95%", "motion": "stretches Mo–O"}, {"frequency_cm-1": 1038, "symmetry": "A1 (∥ c)", "relative_intensity": 0, "raman_active": true, "kinetic_energy": "O 100%", "motion": "stretches W–O"}]}, "ground_state": {"method": "r²SCAN+rVV10", "program": "dft", "energy_above_hull_meV_per_atom": 58, "magnetic_order": "none"}, "notes_on_the_results": {"notes": ["The Born charges, as means over directions and each element's atoms, are 7.30 for Zr, 4.55 for W, 4.68 for Mo and −2.07 for O. A line's dipole needn't follow from the mean Born charges, since their principal values run from −5.44 to −0.63 for O.", "The lowest vibration at Γ, at 27 cm⁻¹, is too near zero to tell whether the crystal would distort.", "In this method a strain lowers the structure's energy, so it is mechanically unstable, and these values are for it undistorted.", "The remaining notes are on the crystal's structure and ground state.", "The crystal's relaxation moved far from the starting structure.", "Another structure of this formula, one from the Materials Project in space group R3, lies 19 meV per atom below the crystal."]}, "run_times": {"this_property": ["r²SCAN+rVV10 finite-difference Γ-point phonons with their ground state (11 atoms, 80 k-points): 33 s on 16 vCPUs (AMD EPYC).", "r²SCAN DFPT permittivity and Born charges with their ground state (11 atoms, 80 k-points, further k-points of its own for the field's response): 12 s on 16 vCPUs (AMD EPYC).", "Together these used 12 vCPU-minutes."]}}